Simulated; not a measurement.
{"formula": "BaCu(CO3)F2", "space_group": "Pbcm", "property": "infrared spectrum", "method": {"name": "r²SCAN, from the harmonic vibrations at Γ and the Born charges, with those charges from Berry phases, and with the electronic permittivity in HSE06", "program": "dft", "known_error": "In our tests of r²SCAN on 200 measured infrared and Raman lines of 41 crystals, half of the frequencies were within 1.6% and nine in ten within 7%, soft ones worst, but no intensity was compared with a measurement; none of those tests was on a magnet."}, "notes": ["In our tests HSE06's electronic permittivity was 5% below the measured one in MnO, and 7 to 25% below PBEsol+U's in four oxides.", "By symmetry, the optical modes are 14Ag + 15B1g + 10B2g + 9B3g, seen in Raman spectra alone; 9B1u + 14B2u + 13B3u, seen in infrared spectra alone; and 9Au, seen in neither.", "Only a few kinds of bond are examined in naming a mode's motion, so it may also stretch others.", "The lines are at their harmonic, transverse frequencies. Stability away from Γ wasn't calculated. Intensities are areas, averaged over directions and for a mole of the formula as it's written. A relative one has the largest as 100, and is null where symmetry forbids the line. Brackets give the direction of the field that is absorbed. Only the main shares of the kinetic energy are given.", "The remaining notes are on the crystal's structure and ground state.", "r²SCAN can choose the wrong magnetic order, or give one to a crystal that really has none."], "caution": "Some of these results are doubtful; see the notes after them.", "values": {"infrared_active_lines": 36, "strongest_line_cm-1": 1502, "its_intensity_km_per_mol": 1362, "total_intensity_km_per_mol": 4249, "highest_polar_longitudinal_frequency_cm-1": 1584, "lines": [{"frequency_cm-1": 67, "symmetry": "Au", "relative_intensity": null, "raman_active": false, "kinetic_energy": "Ba 90%"}, {"frequency_cm-1": 69, "symmetry": "B2g", "relative_intensity": null, "raman_active": true, "kinetic_energy": "Ba 65%, F 16%"}, {"frequency_cm-1": 70, "symmetry": "B1u (∥ c)", "relative_intensity": 0, "raman_active": false, "kinetic_energy": "Ba 98%"}, {"frequency_cm-1": 73, "symmetry": "Ag", "relative_intensity": null, "raman_active": true, "kinetic_energy": "Ba 93%"}, {"frequency_cm-1": 78, "symmetry": "B3g", "relative_intensity": null, "raman_active": true, "kinetic_energy": "Ba 100%"}, {"frequency_cm-1": 83, "symmetry": "B2g", "relative_intensity": null, "raman_active": true, "kinetic_energy": "Ba 81%"}, {"frequency_cm-1": 85, "symmetry": "B1g", "relative_intensity": null, "raman_active": true, "kinetic_energy": "Ba 43%, Cu 31%, F 15%"}, {"frequency_cm-1": 90, "symmetry": "B2u (∥ b)", "relative_intensity": 3, "raman_active": false, "kinetic_energy": "F 36%, Cu 34%, Ba 25%"}, {"frequency_cm-1": 90, "symmetry": "B1g", "relative_intensity": null, "raman_active": true, "kinetic_energy": "Cu 43%, O 30%"}, {"frequency_cm-1": 97, "symmetry": "Ag", "relative_intensity": null, "raman_active": true, "kinetic_energy": "Cu 55%, O 28%"}, {"frequency_cm-1": 102, "symmetry": "B3u (∥ a)", "relative_intensity": 6, "raman_active": false, "kinetic_energy": "Ba 51%, Cu 25%"}, {"frequency_cm-1": 105, "symmetry": "B2u (∥ b)", "relative_intensity": 4, "raman_active": false, "kinetic_energy": "Ba 30%, Cu 27%, O 21%"}, {"frequency_cm-1": 107, "symmetry": "Au", "relative_intensity": null, "raman_active": false, "kinetic_energy": "Cu 47%, F 30%, O 19%"}, {"frequency_cm-1": 107, "symmetry": "B1u (∥ c)", "relative_intensity": 0, "raman_active": false, "kinetic_energy": "F 93%"}, {"frequency_cm-1": 109, "symmetry": "B1g", "relative_intensity": null, "raman_active": true, "kinetic_energy": "Ba 79%"}, {"frequency_cm-1": 109, "symmetry": "B2g", "relative_intensity": null, "raman_active": true, "kinetic_energy": "F 38%, O 23%, Cu 21%"}, {"frequency_cm-1": 113, "symmetry": "B1g", "relative_intensity": null, "raman_active": true, "kinetic_energy": "Ba 59%, F 19%"}, {"frequency_cm-1": 120, "symmetry": "B3g", "relative_intensity": null, "raman_active": true, "kinetic_energy": "Cu 56%, F 28%"}, {"frequency_cm-1": 122, "symmetry": "Ag", "relative_intensity": null, "raman_active": true, "kinetic_energy": "Cu 59%, O 17%, F 17%"}, {"frequency_cm-1": 124, "symmetry": "B1u (∥ c)", "relative_intensity": 6, "raman_active": false, "kinetic_energy": "Ba 47%, F 19%, Cu 16%"}, {"frequency_cm-1": 125, "symmetry": "B3u (∥ a)", "relative_intensity": 0, "raman_active": false, "kinetic_energy": "Cu 44%, O 29%, F 22%"}, {"frequency_cm-1": 129, "symmetry": "B2u (∥ b)", "relative_intensity": 0, "raman_active": false, "kinetic_energy": "Ba 95%"}, {"frequency_cm-1": 130, "symmetry": "Au", "relative_intensity": null, "raman_active": false, "kinetic_energy": "F 92%"}, {"frequency_cm-1": 130, "symmetry": "B2g", "relative_intensity": null, "raman_active": true, "kinetic_energy": "Ba 34%, F 31%, O 18%"}, {"frequency_cm-1": 146, "symmetry": "Au", "relative_intensity": null, "raman_active": false, "kinetic_energy": "O 48%, F 39%"}, {"frequency_cm-1": 149, "symmetry": "B1u (∥ c)", "relative_intensity": 0, "raman_active": false, "kinetic_energy": "F 68%, O 21%"}, {"frequency_cm-1": 159, "symmetry": "B3g", "relative_intensity": null, "raman_active": true, "kinetic_energy": "F 76%, O 22%"}, {"frequency_cm-1": 168, "symmetry": "B3g", "relative_intensity": null, "raman_active": true, "kinetic_energy": "O 50%, F 49%"}, {"frequency_cm-1": 170, "symmetry": "B2u (∥ b)", "relative_intensity": 3, "raman_active": false, "kinetic_energy": "Cu 54%, F 42%"}, {"frequency_cm-1": 176, "symmetry": "B3u (∥ a)", "relative_intensity": 15, "raman_active": false, "kinetic_energy": "Cu 48%, F 48%"}, {"frequency_cm-1": 180, "symmetry": "B1g", "relative_intensity": null, "raman_active": true, "kinetic_energy": "O 60%, Cu 32%", "motion": "stretches Cu–O"}, {"frequency_cm-1": 181, "symmetry": "B3u (∥ a)", "relative_intensity": 2, "raman_active": false, "kinetic_energy": "O 64%, F 20%"}, {"frequency_cm-1": 185, "symmetry": "B2g", "relative_intensity": null, "raman_active": true, "kinetic_energy": "F 68%, O 26%"}, {"frequency_cm-1": 191, "symmetry": "Ag", "relative_intensity": null, "raman_active": true, "kinetic_energy": "O 57%, Cu 19%", "motion": "shifts CO₃ groups"}, {"frequency_cm-1": 194, "symmetry": "B2g", "relative_intensity": null, "raman_active": true, "kinetic_energy": "O 65%, F 28%"}, {"frequency_cm-1": 196, "symmetry": "Au", "relative_intensity": null, "raman_active": false, "kinetic_energy": "O 70%, F 18%"}, {"frequency_cm-1": 198, "symmetry": "B1u (∥ c)", "relative_intensity": 1, "raman_active": false, "kinetic_energy": "O 77%", "motion": "turns CO₃ groups"}, {"frequency_cm-1": 200, "symmetry": "B2u (∥ b)", "relative_intensity": 0, "raman_active": false, "kinetic_energy": "O 70%, C 16%", "motion": "shifts CO₃ groups"}, {"frequency_cm-1": 209, "symmetry": "Ag", "relative_intensity": null, "raman_active": true, "kinetic_energy": "F 70%, O 18%"}, {"frequency_cm-1": 212, "symmetry": "B1g", "relative_intensity": null, "raman_active": true, "kinetic_energy": "F 66%, Cu 23%"}, {"frequency_cm-1": 219, "symmetry": "B3g", "relative_intensity": null, "raman_active": true, "kinetic_energy": "O 66%, F 26%"}, {"frequency_cm-1": 222, "symmetry": "B2u (∥ b)", "relative_intensity": 3, "raman_active": false, "kinetic_energy": "F 79%"}, {"frequency_cm-1": 251, "symmetry": "B1g", "relative_intensity": null, "raman_active": true, "kinetic_energy": "F 77%"}, {"frequency_cm-1": 257, "symmetry": "B1u (∥ c)", "relative_intensity": 1, "raman_active": false, "kinetic_energy": "O 69%"}, {"frequency_cm-1": 260, "symmetry": "Ag", "relative_intensity": null, "raman_active": true, "kinetic_energy": "F 91%"}, {"frequency_cm-1": 260, "symmetry": "B3u (∥ a)", "relative_intensity": 0, "raman_active": false, "kinetic_energy": "F 75%, O 16%"}, {"frequency_cm-1": 269, "symmetry": "B3g", "relative_intensity": null, "raman_active": true, "kinetic_energy": "O 70%"}, {"frequency_cm-1": 271, "symmetry": "B2g", "relative_intensity": null, "raman_active": true, "kinetic_energy": "O 56%, F 36%"}, {"frequency_cm-1": 285, "symmetry": "B1u (∥ c)", "relative_intensity": 0, "raman_active": false, "kinetic_energy": "O 75%, F 21%", "motion": "turns CO₃ groups"}, {"frequency_cm-1": 285, "symmetry": "Au", "relative_intensity": null, "raman_active": false, "kinetic_energy": "O 82%", "motion": "turns CO₃ groups"}, {"frequency_cm-1": 287, "symmetry": "Ag", "relative_intensity": null, "raman_active": true, "kinetic_energy": "O 76%, F 19%", "motion": "turns CO₃ groups"}, {"frequency_cm-1": 290, "symmetry": "B1g", "relative_intensity": null, "raman_active": true, "kinetic_energy": "O 58%, F 24%", "motion": "shifts CO₃ groups"}, {"frequency_cm-1": 290, "symmetry": "B2u (∥ b)", "relative_intensity": 0, "raman_active": false, "kinetic_energy": "O 82%", "motion": "turns CO₃ groups"}, {"frequency_cm-1": 293, "symmetry": "B2g", "relative_intensity": null, "raman_active": true, "kinetic_energy": "O 78%", "motion": "turns CO₃ groups"}, {"frequency_cm-1": 294, "symmetry": "B3u (∥ a)", "relative_intensity": 0, "raman_active": false, "kinetic_energy": "O 56%, F 28%, C 16%", "motion": "shifts CO₃ groups"}, {"frequency_cm-1": 301, "symmetry": "B3g", "relative_intensity": null, "raman_active": true, "kinetic_energy": "O 54%, F 44%"}, {"frequency_cm-1": 308, "symmetry": "Au", "relative_intensity": null, "raman_active": false, "kinetic_energy": "O 55%, F 43%"}, {"frequency_cm-1": 327, "symmetry": "B2u (∥ b)", "relative_intensity": 16, "raman_active": false, "kinetic_energy": "Cu 47%, O 42%", "motion": "stretches Cu–O"}, {"frequency_cm-1": 327, "symmetry": "Ag", "relative_intensity": null, "raman_active": true, "kinetic_energy": "Cu 48%, O 41%", "motion": "stretches Cu–O"}, {"frequency_cm-1": 365, "symmetry": "B1g", "relative_intensity": null, "raman_active": true, "kinetic_energy": "O 48%, Cu 40%", "motion": "stretches Cu–O"}, {"frequency_cm-1": 371, "symmetry": "B3u (∥ a)", "relative_intensity": 3, "raman_active": false, "kinetic_energy": "O 52%, Cu 44%", "motion": "stretches Cu–O"}, {"frequency_cm-1": 396, "symmetry": "B3u (∥ a)", "relative_intensity": 0, "raman_active": false, "kinetic_energy": "F 79%, O 15%", "motion": "stretches Cu–F"}, {"frequency_cm-1": 396, "symmetry": "B1g", "relative_intensity": null, "raman_active": true, "kinetic_energy": "F 72%, O 19%", "motion": "stretches Cu–F"}, {"frequency_cm-1": 407, "symmetry": "Ag", "relative_intensity": null, "raman_active": true, "kinetic_energy": "F 80%, O 19%", "motion": "stretches Cu–F"}, {"frequency_cm-1": 429, "symmetry": "B2u (∥ b)", "relative_intensity": 0, "raman_active": false, "kinetic_energy": "F 85%", "motion": "stretches Cu–F"}, {"frequency_cm-1": 448, "symmetry": "B1u (∥ c)", "relative_intensity": 19, "raman_active": false, "kinetic_energy": "F 66%, Cu 33%", "motion": "stretches Cu–F"}, {"frequency_cm-1": 456, "symmetry": "Au", "relative_intensity": null, "raman_active": false, "kinetic_energy": "F 66%, Cu 34%", "motion": "stretches Cu–F"}, {"frequency_cm-1": 459, "symmetry": "B2g", "relative_intensity": null, "raman_active": true, "kinetic_energy": "F 65%, Cu 34%", "motion": "stretches Cu–F"}, {"frequency_cm-1": 478, "symmetry": "B3g", "relative_intensity": null, "raman_active": true, "kinetic_energy": "F 64%, Cu 35%", "motion": "stretches Cu–F"}, {"frequency_cm-1": 719, "symmetry": "Ag", "relative_intensity": null, "raman_active": true, "kinetic_energy": "O 93%", "motion": "bends CO₃ groups"}, {"frequency_cm-1": 719, "symmetry": "B2u (∥ b)", "relative_intensity": 1, "raman_active": false, "kinetic_energy": "O 92%", "motion": "bends CO₃ groups"}, {"frequency_cm-1": 728, "symmetry": "B1g", "relative_intensity": null, "raman_active": true, "kinetic_energy": "O 92%", "motion": "bends CO₃ groups"}, {"frequency_cm-1": 728, "symmetry": "B3u (∥ a)", "relative_intensity": 2, "raman_active": false, "kinetic_energy": "O 92%", "motion": "bends CO₃ groups"}, {"frequency_cm-1": 743, "symmetry": "B2u (∥ b)", "relative_intensity": 1, "raman_active": false, "kinetic_energy": "O 92%", "motion": "bends CO₃ groups"}, {"frequency_cm-1": 743, "symmetry": "B3u (∥ a)", "relative_intensity": 0, "raman_active": false, "kinetic_energy": "O 93%", "motion": "bends CO₃ groups"}, {"frequency_cm-1": 743, "symmetry": "B1g", "relative_intensity": null, "raman_active": true, "kinetic_energy": "O 93%", "motion": "bends CO₃ groups"}, {"frequency_cm-1": 743, "symmetry": "Ag", "relative_intensity": null, "raman_active": true, "kinetic_energy": "O 92%", "motion": "bends CO₃ groups"}, {"frequency_cm-1": 835, "symmetry": "B1u (∥ c)", "relative_intensity": 6, "raman_active": false, "kinetic_energy": "C 78%, O 22%", "motion": "bends CO₃ groups"}, {"frequency_cm-1": 836, "symmetry": "Au", "relative_intensity": null, "raman_active": false, "kinetic_energy": "C 78%, O 22%", "motion": "bends CO₃ groups"}, {"frequency_cm-1": 837, "symmetry": "B2g", "relative_intensity": null, "raman_active": true, "kinetic_energy": "C 78%, O 22%", "motion": "bends CO₃ groups"}, {"frequency_cm-1": 843, "symmetry": "B3g", "relative_intensity": null, "raman_active": true, "kinetic_energy": "C 76%, O 24%", "motion": "bends CO₃ groups"}, {"frequency_cm-1": 1088, "symmetry": "B1g", "relative_intensity": null, "raman_active": true, "kinetic_energy": "O 99%", "motion": "stretches C–O symmetrically"}, {"frequency_cm-1": 1089, "symmetry": "B3u (∥ a)", "relative_intensity": 0, "raman_active": false, "kinetic_energy": "O 99%", "motion": "stretches C–O symmetrically"}, {"frequency_cm-1": 1098, "symmetry": "B2u (∥ b)", "relative_intensity": 0, "raman_active": false, "kinetic_energy": "O 98%", "motion": "stretches C–O symmetrically"}, {"frequency_cm-1": 1099, "symmetry": "Ag", "relative_intensity": null, "raman_active": true, "kinetic_energy": "O 98%", "motion": "stretches C–O symmetrically"}, {"frequency_cm-1": 1394, "symmetry": "Ag", "relative_intensity": null, "raman_active": true, "kinetic_energy": "C 73%, O 27%", "motion": "stretches C–O antisymmetrically"}, {"frequency_cm-1": 1396, "symmetry": "B2u (∥ b)", "relative_intensity": 20, "raman_active": false, "kinetic_energy": "C 73%, O 27%", "motion": "stretches C–O antisymmetrically"}, {"frequency_cm-1": 1425, "symmetry": "B3u (∥ a)", "relative_intensity": 91, "raman_active": false, "kinetic_energy": "C 73%, O 27%", "motion": "stretches C–O antisymmetrically"}, {"frequency_cm-1": 1426, "symmetry": "B1g", "relative_intensity": null, "raman_active": true, "kinetic_energy": "C 73%, O 27%", "motion": "stretches C–O antisymmetrically"}, {"frequency_cm-1": 1502, "symmetry": "B2u (∥ b)", "relative_intensity": 100, "raman_active": false, "kinetic_energy": "C 73%, O 27%", "motion": "stretches C–O antisymmetrically"}, {"frequency_cm-1": 1505, "symmetry": "Ag", "relative_intensity": null, "raman_active": true, "kinetic_energy": "C 73%, O 27%", "motion": "stretches C–O antisymmetrically"}, {"frequency_cm-1": 1540, "symmetry": "B1g", "relative_intensity": null, "raman_active": true, "kinetic_energy": "C 72%, O 28%", "motion": "stretches C–O antisymmetrically"}, {"frequency_cm-1": 1564, "symmetry": "B3u (∥ a)", "relative_intensity": 4, "raman_active": false, "kinetic_energy": "C 71%, O 29%", "motion": "stretches C–O antisymmetrically"}]}, "structure": {"cell": {"a": 4.91, "b": 8.521, "c": 9.537}, "sites": [["Ba", "4c", 0.2262, 0.25, 0], ["Cu", "4d", 0.256, 0.5868, 0.25], ["C", "4d", 0.2908, 0.9165, 0.25], ["O", "4d", 0.1185, 0.803, 0.25], ["O", "4d", 0.2105, 0.0577, 0.25], ["O", "4d", 0.4509, 0.3847, 0.25], ["F", "8e", 0.2605, 0.5854, 0.0495]], "relaxed_in": "r²SCAN", "starting_structure": "a measured one from the Crystallography Open Database"}, "ground_state": {"method": "r²SCAN", "program": "dft", "energy_above_hull_meV_per_atom": 0, "magnetic_order": "ferromagnetic", "kind_of_order_is_decided_in_this_method": false}, "notes_on_the_results": {"notes": ["The second strongest line, at 1425 cm⁻¹, is 91% as strong as the strongest, so a small error could make them change places.", "The Born charges, as means over directions and each element's atoms, are 2.78 for Ba, 2.03 for Cu, 2.29 for C, −1.59 for O and −1.16 for F. A line's dipole needn't follow from the mean Born charges, since their principal values run from 0.52 to 3.50 for C and from −2.74 to −0.79 for O.", "The remaining notes are on the crystal's structure and ground state.", "The magnetic order is undecided, since the lowest states are too close to rank with confidence.", "Without a U, the gap in r²SCAN of a compound with moments on an open d shell can be several times too narrow."]}, "run_times": {"this_property": ["r²SCAN finite-difference Γ-point phonons with their ground state (32 atoms, 60 k-points, spin-polarised): 8.3 min on 16 vCPUs (AMD EPYC).", "r²SCAN single point with Berry-phase polarisation, 30 runs (32 atoms, 160 k-points, spin-polarised): 27 s to 2.5 min each on 16 vCPUs, summing to 42 min.", "HSE06 single point (32 atoms, 24 k-points, spin-polarised): 81 s on 16 vCPUs (Intel Xeon).", "HSE06 DFPT permittivity and Born charges with their ground state (32 atoms, 24 k-points, further k-points of its own for the field's response, spin-polarised): 12 min on 32 vCPUs (Intel Xeon).", "Together these used 20 vCPU-hours."]}}